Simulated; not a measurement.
{"layers_of": "Cp", "formula": "C5H5", "series": "Only the coverage changes.", "abbreviations": {"Cp": "cyclopentadienyl, C5H5"}, "face": "NiAl(110)", "about": "Part of a network of reactions for the thermal atomic layer deposition of NiAl on itself. The slab was cut from the crystal at rev-vdW-DF2's lattice (a = 2.881 Å), and is 6.2 Å thick, with its lowest 50% of atoms held and Al and Ni outermost. In rev-vdW-DF2 it had the lowest surface energy of 8 endings of 5 low-index faces that aren't polar, each in its smallest cell, at chemical potentials midway between those of the film's equilibria with its two neighbouring solids. In rev-vdW-DF2's tests of this slab with Cl, CO and an adatom, a finer k-mesh than the energies' moved an energy of adsorption by up to 0.02 eV (1.2%), a wider cell (where the site was the same) by 0.01 eV (1.1%), and more held layers by 0.04 eV (2.9%), where the percentages are of those energies' mean size.", "method": "Plane-wave PAW DFT in our DFT code. rev-vdW-DF2 made the structures and vibrations, from starts that learned potentials proposed, and r²SCAN+rVV10, optB88-vdW and RPBE are single points on those structures. optB88-vdW is close kin to rev-vdW-DF2, so their agreement shows little. RPBE has no dispersion, so it binds large fragments too weakly, to the slab and to each other. A star marks what is adsorbed. Energies are electronic, with no zero-point energy unless they say so. PET-MAD ran with D3 dispersion. The slab is Al32Ni32, with its lowest 32 atoms held, in a cell of 0.94 nm² by 25 Å, with a dipole correction. Its k-mesh is 2×2 shifted for structures and 3×3 for energies, which are extrapolated from a Gaussian smearing of 0.2 eV. Each energy had a search for lower electronic states. rev-vdW-DF2's also tested for a magnet, and the other methods have spin only where it found one. Each layer is the lowest that was found with every copy whole and touching the slab, and with no atom of the slab over about 1.8 Å from its site. It has to repeat with the cell, so an order that doesn't fit is missed. Copies may not come within bonding distance, of about 1.25 single bonds, except by metal, Si or B atoms, or as bare P. Nothing here tests a layer against breaking up, or against a compound of the film. The cell holds only a few copies, and some counts can't pack evenly in it. So where the binding jumps, and by how much, depends on the cell as well as on the ligand. ", "known_errors": ["Against 9 binding energies of H, O and small molecules on Ru, Rh and Ir, derived from measurements, the mean absolute error was 0.33 eV (29% of the mean size) in rev-vdW-DF2, 0.49 (43%) in r²SCAN+rVV10, 0.33 (29%) in optB88-vdW and 0.29 (25%) in RPBE. In rev-vdW-DF2, all of them were too strong. RPBE's error is mostly that of NH₃ and two alkanes, which it binds too weakly or not at all. In rev-vdW-DF2, 7 differences between them of over 0.2 eV (0.61 on average) were 25% off, and 100% had the right sign. So rev-vdW-DF2 missed our pass mark (0.2 eV and 25%, with differences under 50% off and 85% right in sign). Trends between faces are barely tested. No measured case had a halogen, a precursor or a large ligand, or was on Mo or a compound.", "Against the 7 densest layers seen in vacuum on Ru and Rh, the mean absolute error was 0.10 of a layer (17% of the mean size) in rev-vdW-DF2, 0.14 (23%) in r²SCAN+rVV10, 0.10 (17%) in optB88-vdW and 0.08 (14%) in RPBE. Ours end where one more molecule binds by under 30 kT, partly at assumed temperatures, and Cl's and Br's were 56% and 31% too dense in rev-vdW-DF2, though slow sticking may limit the measured ones. Against 2 measured falls of binding with coverage on Ru, the mean absolute error was 0.18 eV (41% of the mean size) in rev-vdW-DF2, 0.15 (34%) in r²SCAN+rVV10, 0.18 (40%) in optB88-vdW and 0.07 (16%) in RPBE. So rev-vdW-DF2 met our pass mark (20% in the layers, and 0.2 eV and 50% in the falls). No measured case was of a large ligand, or on Mo or a compound.", "For 42 random fragments and faces, a search twice as long from another seed differed by 0.010 eV a copy on average over 216 counts (4% of their mean change with coverage), and 0.24 at worst, where no atom of the slab had moved by over 0.8 Å. Where one had, it was 0.037 eV a copy on average over 69 counts (11% of their mean change with coverage), and 0.23 at worst.", "In 54 random cases with no spin in the narrower cells, VASP's r²SCAN+rVV10 gave the changes in a copy's mean energy with coverage within 0.011 eV of this program's on average (2.4% of their mean size), and 0.05 eV at worst."], "search": "At each count the learned potential PET-MAD began 80 to 96 relaxations, of ordered and random arrangements and of changes to the lowest. Another learned potential also ranked the lowest, with short anneals. DFT relaxed up to 5 of each count, and a lower one may exist.", "reaction": "5 CH4(g) → (Cp)* + 7.5 H2(g)", "how_to_read": "A further copy's energy is the mean for those added since the row before. Structures have z from the clean slab's highest atom, and leave out H. Distances between copies leave out H.", "clean_face_in_rev-vdW-DF2": {"sides_Å": [[9.98, 0.0], [-3.33, 9.41]], "repeats_of_its_smallest_cell": 8, "work_function_eV": 4.89, "highest_atoms_Å": "Al 5.82 4.70 -2.10; Al 0.83 4.70 -2.10; Al 4.16 2.35 -2.10; Al 7.48 0.00 -2.10; Al 9.15 2.35 -2.10; Al 2.49 0.00 -2.10; Al 2.49 7.06 -2.10; Al 7.48 7.06 -2.10; Ni 4.99 7.06 -2.13; Ni 0.00 7.06 -2.13; Ni 3.33 4.70 -2.13; Ni 6.65 2.35 -2.13; Ni 8.32 4.70 -2.13; Ni 1.66 2.35 -2.13; Ni 4.99 0.00 -2.13; Ni 9.98 0.00 -2.13; Al 4.16 5.88 0.00; Al -0.83 5.88 0.00; Al 2.49 3.53 0.00; Al 5.82 1.18 0.00; Al 7.48 3.53 0.00; Al 0.83 1.18 0.00; Al 0.83 8.23 0.00; Al 5.82 8.23 0.00; Ni 6.65 5.88 -0.18; Ni 1.66 5.88 -0.18; Ni 4.99 3.53 -0.18; Ni 8.32 1.18 -0.18; Ni 0.00 3.53 -0.18; Ni 3.33 1.18 -0.18; Ni 3.33 8.23 -0.18; Ni -1.66 8.23 -0.18"}, "layers": [{"copies": 1, "per_nm²": 1.1, "each_further_copy_eV": {"rev-vdW-DF2": 5.38, "r²SCAN+rVV10": 5.9, "optB88-vdW": 5.47, "RPBE": 7.09, "range": "1.71 eV, 29% of their mean size (0.52 eV without RPBE)", "signs": "agree"}, "in_rev-vdW-DF2": {"copies_by_their_bonds": {"C to 1 Al; C to 1 Al and 1 Ni (×2); C to 1 Ni (×2)": 1}, "bonds_to_the_slab_Å": {"C–Al": "2.15 to 2.51", "C–Ni": "2.17 to 2.19"}, "mean_bader_charge_e": -0.88, "work_function_eV": 4.08, "largest_move_of_a_slab_atom_Å": 0.23, "structure_Å": "C 2.30 8.10 1.92; C 3.67 7.66 2.02; C 3.70 6.21 2.08; C 2.32 5.75 2.02; C 1.45 6.88 1.92"}}, {"copies": 2, "per_nm²": 2.1, "each_further_copy_eV": {"rev-vdW-DF2": 5.5, "r²SCAN+rVV10": 6.05, "optB88-vdW": 5.58, "RPBE": 7.37, "range": "1.87 eV, 31% of their mean size (0.55 eV without RPBE)", "signs": "agree"}, "mean_of_all_copies_eV": {"rev-vdW-DF2": 5.44, "r²SCAN+rVV10": 5.98, "optB88-vdW": 5.53, "RPBE": 7.23}, "in_rev-vdW-DF2": {"copies_by_their_bonds": {"C to 1 Al; C to 1 Ni (×4)": 2}, "bonds_to_the_slab_Å": {"C–Al": "2.14", "C–Ni": "2.15 to 2.17"}, "to_the_nearest_other_copy_Å": "3.66", "mean_bader_charge_e": -0.93, "work_function_eV": 3.58, "largest_move_of_a_slab_atom_Å": 0.19, "structure_Å": "C 2.36 8.05 1.94; C 3.72 7.62 2.01; C 3.76 6.16 2.06; C 2.37 5.70 2.01; C 1.50 6.85 1.93; C 9.29 1.34 1.93; C 7.93 1.77 2.00; C 7.89 3.24 2.06; C 9.28 3.69 2.00; C 10.15 2.55 1.93"}}, {"copies": 3, "per_nm²": 3.2, "each_further_copy_eV": {"rev-vdW-DF2": 6.0, "r²SCAN+rVV10": 6.89, "optB88-vdW": 5.72, "RPBE": 7.48, "range": "1.76 eV, 27% of their mean size (1.17 eV without RPBE)", "signs": "agree"}, "mean_of_all_copies_eV": {"rev-vdW-DF2": 5.63, "r²SCAN+rVV10": 6.28, "optB88-vdW": 5.59, "RPBE": 7.31}, "in_rev-vdW-DF2": {"copies_by_their_bonds": {"C to 1 Al": 1, "C to 1 Al (×2); C to 1 Ni": 1, "C to 1 Al; C to 1 Al and 1 Ni (×2); C to 1 Ni (×2)": 1}, "bonds_to_the_slab_Å": {"C–Al": "2.12 to 2.54", "C–Ni": "2.11 to 2.19"}, "to_the_nearest_other_copy_Å": "3.20 to 3.40", "mean_bader_charge_e": -0.73, "work_function_eV": 4.25, "largest_move_of_a_slab_atom_Å": 0.38, "structure_Å": "C 0.33 9.43 2.99; C 1.20 8.37 2.52; C 0.62 7.13 2.99; C -0.58 7.43 3.64; C -0.75 8.85 3.64; C 6.28 7.46 2.29; C 6.48 6.06 2.02; C 5.20 5.42 2.26; C 4.27 6.41 2.62; C 4.94 7.66 2.66; C 9.40 1.38 1.86; C 8.00 1.72 1.94; C 7.87 3.17 2.01; C 9.22 3.72 1.97; C 10.17 2.65 1.89"}}, {"copies": 4, "per_nm²": 4.3, "each_further_copy_eV": {"rev-vdW-DF2": 6.12, "r²SCAN+rVV10": 6.69, "optB88-vdW": 6.06, "RPBE": 8.21, "range": "2.15 eV, 32% of their mean size (0.63 eV without RPBE)", "signs": "agree"}, "mean_of_all_copies_eV": {"rev-vdW-DF2": 5.75, "r²SCAN+rVV10": 6.39, "optB88-vdW": 5.71, "RPBE": 7.54}, "in_rev-vdW-DF2": {"copies_by_their_bonds": {"C to 1 Al (×2); C to 1 Ni": 4}, "bonds_to_the_slab_Å": {"C–Al": "2.37 to 2.53", "C–Ni": "2.18"}, "to_the_nearest_other_copy_Å": "3.18", "mean_bader_charge_e": -0.67, "work_function_eV": 3.94, "largest_move_of_a_slab_atom_Å": 0.13, "structure_Å": "C -2.08 3.69 2.46; C -0.81 3.99 1.87; C -0.47 5.33 2.28; C -1.48 5.79 3.15; C -2.47 4.80 3.24; C 1.24 8.40 2.46; C 0.86 9.50 3.25; C 1.84 10.49 3.15; C 2.86 10.03 2.27; C 2.52 8.69 1.87; C 2.96 5.43 3.24; C 4.14 5.43 2.46; C 4.29 4.13 1.87; C 3.13 3.37 2.28; C 2.36 4.17 3.15; C -2.52 10.14 2.46; C -2.37 8.84 1.87; C -3.52 8.07 2.27; C -4.29 8.87 3.15; C -3.69 10.13 3.25"}}, {"copies": 5, "per_nm²": 5.3, "each_further_copy_eV": {"rev-vdW-DF2": 8.79, "r²SCAN+rVV10": 9.79, "optB88-vdW": 8.53, "RPBE": 10.6, "range": "2.07 eV, 22% of their mean size (1.26 eV without RPBE)", "signs": "agree"}, "mean_of_all_copies_eV": {"rev-vdW-DF2": 6.36, "r²SCAN+rVV10": 7.07, "optB88-vdW": 6.27, "RPBE": 8.15}, "in_rev-vdW-DF2": {"copies_by_their_bonds": {"C to 1 Al": 2, "C to 1 Al (×2); C to 1 Al and 1 Ni": 1, "C to 1 Al (×2); C to 2 Al and 1 Ni; H to 1 Ni": 1, "C to 1 Al; H to 1 Ni": 1}, "bonds_to_the_slab_Å": {"C–Al": "2.13 to 2.55", "C–Ni": "2.07 to 2.15", "H–Ni": "1.80 to 1.83"}, "to_the_nearest_other_copy_Å": "2.75 to 3.20", "mean_bader_charge_e": -0.65, "work_function_eV": 4.28, "largest_move_of_a_slab_atom_Å": 0.34, "structure_Å": "C 0.07 2.88 3.93; C 0.61 2.95 2.66; C 1.07 1.61 2.28; C 0.81 0.77 3.44; C 0.20 1.54 4.41; C 0.33 6.30 3.12; C -0.83 6.41 2.33; C -0.90 7.75 1.81; C 0.30 8.41 2.28; C 1.02 7.51 3.09; C 6.53 0.87 2.38; C 7.56 1.65 1.71; C 7.51 2.97 2.34; C 6.59 2.92 3.40; C 6.04 1.62 3.45; C 5.23 8.34 3.69; C 5.26 7.63 2.42; C 5.97 6.37 2.72; C 6.42 6.41 4.02; C 5.93 7.61 4.63; C 3.06 4.80 3.91; C 3.28 5.06 2.58; C 3.66 3.81 1.89; C 3.60 2.81 2.97; C 3.26 3.40 4.15"}}, {"copies": 6, "per_nm²": 6.4, "each_further_copy_eV": {"rev-vdW-DF2": 9.69, "r²SCAN+rVV10": 10.34, "optB88-vdW": 9.67, "RPBE": 12.54, "range": "2.87 eV, 27% of their mean size (0.67 eV without RPBE)", "signs": "agree"}, "mean_of_all_copies_eV": {"rev-vdW-DF2": 6.91, "r²SCAN+rVV10": 7.61, "optB88-vdW": 6.84, "RPBE": 8.88}, "in_rev-vdW-DF2": {"copies_by_their_bonds": {"C to 1 Al; C to 1 Ni": 2, "C to 1 Al and 1 Ni; H to 1 Al": 2, "C to 1 Al": 2}, "bonds_to_the_slab_Å": {"C–Al": "2.13 to 2.28", "C–Ni": "2.12 to 2.24", "H–Al": "1.92 to 1.93"}, "to_the_nearest_other_copy_Å": "2.84 to 2.97", "mean_bader_charge_e": -0.57, "work_function_eV": 4.02, "largest_move_of_a_slab_atom_Å": 0.25, "structure_Å": "C 2.51 7.87 3.12; C 3.03 8.51 1.97; C 2.71 9.95 2.11; C 2.03 10.07 3.37; C 1.95 8.83 3.98; C -1.10 9.79 3.58; C -0.60 9.87 2.30; C -0.30 8.51 1.80; C -0.61 7.66 2.95; C -1.09 8.43 3.98; C 7.56 5.17 4.19; C 7.87 5.09 2.86; C 7.73 3.72 2.37; C 7.24 3.01 3.56; C 7.16 3.86 4.63; C 0.78 2.84 2.68; C 1.24 3.79 1.66; C 1.16 5.10 2.35; C 0.75 4.89 3.64; C 0.51 3.50 3.85; C 4.29 5.52 3.55; C 4.84 5.28 2.26; C 4.62 3.87 1.96; C 3.84 3.36 3.04; C 3.68 4.36 4.00; C 5.33 9.70 4.21; C 5.59 9.96 2.89; C 6.17 8.76 2.25; C 6.19 7.79 3.34; C 5.71 8.34 4.48"}}], "denser_layers": "The search stopped once further copies bound over 3.5 eV more weakly than a lone one on PET-MAD. Beyond 5 in the cell further copies bind over 3.5 eV more weakly than a lone one in rev-vdW-DF2, so those rows are forced packings. A real layer may saturate well before that.", "whether_the_methods_agree_on_further_copies": {"margin_eV": 0.05, "on_each_member's_sign": {"agree": 6, "disagree": 0}, "on_each_pair's_order": {"agree": 14, "disagree": 1}}, "run_times": ["a search for a fragment's layers with the learned potential PET-MAD (124 atoms): 4,008 s on 16 vCPUs (AMD EPYC).", "anneals by molecular dynamics, and relaxations with a learned potential, and not DFT, 6 runs (74 to 124 atoms): 27 to 122 s each on one shared H100.", "relaxations with a learned potential, and not DFT, 6 runs (74 to 124 atoms): 1 to 3 s each on one shared H100.", "rev-vdW-DF2 relaxation of a slab in our DFT code, 25 runs (64 to 124 atoms): 23 to 328 s each on 16 vCPUs (AMD EPYC, Intel Xeon).", "rev-vdW-DF2 single point on a slab in our DFT code, with a search for lower electronic states, 8 runs (64 to 124 atoms): 12 to 335 s each on 16 vCPUs (AMD EPYC).", "r²SCAN+rVV10 single point on a slab in our DFT code, with a search for lower electronic states, 7 runs (64 to 124 atoms): 68 to 121 s each on 16 vCPUs (AMD EPYC).", "optB88-vdW single point on a slab in our DFT code, with a search for lower electronic states, 7 runs (64 to 124 atoms): 25 to 71 s each on 16 vCPUs (AMD EPYC, Intel Xeon).", "RPBE single point on a slab in our DFT code, with a search for lower electronic states, 7 runs (64 to 124 atoms): 17 to 34 s each on 16 vCPUs (AMD EPYC)."]}